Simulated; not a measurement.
{"material": "amorphous SiO₂/largely crystalline HfO₂ with an oxide layer of 75% Al and 25% Li", "family": "dipole layers between amorphous silica and largely crystalline hafnia", "design": {"dopant": "Al", "codopant": "Li", "share": 25}, "added_cations_1e14_per_cm2": {"Al": 5.44, "Li": 1.81}, "method": "Learned potentials made this structure. NEP89 quenched the two films, and PET-MAD relaxed them, and then, with every mass set to 25 u, melted the middle of the stack at 5000 K, held it at 3200 K for 4.5 ps, cooled it to 1400 K in 9 ps and then to 100 K, and relaxed it. r²SCAN at 500 eV (PAW, Γ point, dipole correction) then relaxed it for up to 12 steps, towards 0.12 eV/Å. Atoms tagged 0 stayed where the potentials put them, and those tagged 2 moved as one body. The undoped stacks' and crystalline oxides' values were calculated beforehand in the DFT code, with the same PAW files. A threshold shift is the vacuum step of a blank, which is the same stack with a layer of HfO₂, less this stack's.", "check_against_measurements": "This method missed its check: for six elements, differences between mean shifts were 0.32 V off, where 0.25 was allowed and predicting no change gives 0.44. That supports a large change's direction, and not its size. The other quantities are unchecked. Measured with Al alone, in other stacks: +40 mV for each 10¹⁴/cm² (Suarez-Segovia et al., IEEE Electron Device Letters), and +0.12 V for 0.56 nm of its oxide (Zheng et al., IEEE Transactions on Electron Devices, 2022). No measured shift was compared for Li.", "limits": "There is no silicon channel, gate metal or fixed charge, and the layer was put at the interface by hand. The potentials have no explicit long-range electrostatics. PET-MAD's energies favour large dipoles more than r²SCAN's do, so it probably exaggerates differences between layers. The slab's free faces can set its gap. The melt's height is fixed by an assumed volume for each oxide, which the added thickness mostly repeats.", "note": "This is one small glass. Its step scatters from glass to glass by 0.6 to 1.2 V, depending on the layer, so only the mean of many is a prediction. A state's shares are as the DFT code divides it among the atoms, and another division would give other shares.", "zero_of_the_shifts": "The blank only adds HfO₂ to HfO₂, which should shift nothing, yet its vacuum step lies 0.26 ± 0.05 V from that of the stack with no layer, for an unknown cause. So the zero of these shifts is unsure by about that much, and those from the blank were mostly more negative than the measured ones.", "threshold_shift_of_all_cells_V": {"mean": -0.305, "standard_error": 0.081, "cells": 128, "mean_from_the_stack_with_no_layer": -0.041}, "r2SCAN": {"vacuum_step_hafnia_less_silica_eV": -1.729, "slab_gap_eV": 3.279, "highest_filled_state_shares": {"O": 0.92, "Si": 0.05, "Hf": 0.0, "Al": 0.0, "Li": 0.03}, "lowest_empty_state_shares": {"O": 0.39, "Si": 0.0, "Hf": 0.61, "Al": 0.0, "Li": 0.0}, "threshold_shift_V": 0.121, "largest_force_left_eV_per_angstrom": 0.205, "dopants": {"Al": {"effective_coordination_number": 4.01, "oxygen_bond_angstrom": 1.78, "share_of_its_oxygens_on_Si": 0.57, "share_of_its_oxygens_on_Hf": 0.52}, "Li": {"effective_coordination_number": 2.45, "oxygen_bond_angstrom": 1.837, "share_of_its_oxygens_on_Si": 1.0, "share_of_its_oxygens_on_Hf": 0.0}}, "Si_O_Si_bridges": 38, "oxygens_on_one_Si": 20, "O_O_bonds": 0}, "structure_from_the_learned_potentials": {"cell_angstrom": [10.5, 10.5, 28.0], "elements": "O O O Si O Si O Si O O O Si Si O Si O Si O O Si O O O Si Si O O O Si Si O Si O Si O Si O Si O Si O O Si O Si O O O O Si O O O O O O O O O O Si O Si O Si O O O O O Si O Hf Hf O Hf O O O O O O Hf O Hf Hf O Hf O Hf O O O O O Hf Hf Hf O O Hf O Hf O O O O Hf Hf O O O Hf O O O Hf O O Hf O O O Hf O O O O O O Hf O Hf O O O Hf O O Hf O O Hf O O Al Al O Li O O Al Li O Al O Al O Al O O O", "tags": "111010011010001111101001000000111001010101100100101101010011110010001110222112122122121111221112111212121121212122121122212221212111212212121221111111111111111111", "positions_angstrom": [[2.534, 5.918, 9.996], [1.374, 9.593, 13.786], [6.094, 8.223, 10.136], [3.048, 6.274, 8.486], [4.789, 8.738, 13.195], [3.704, 4.766, 6.021], [3.866, 1.414, 7.532], [0.934, 8.04, 13.495], [8.826, 6.145, 14.245], [5.513, 8.206, 5.406], [6.279, 4.564, 11.966], [8.765, 9.824, 6.339], [5.03, 0.634, 8.348], [2.208, 0.648, 5.582], [3.412, 5.18, 15.36], [6.933, 10.053, 12.399], [5.607, 7.145, 9.069], [7.486, 7.322, 12.264], [8.973, 1.728, 9.657], [8.962, 6.721, 6.53], [3.978, 5.581, 12.009], [8.94, 5.704, 7.81], [10.147, 10.12, 5.495], [2.311, 5.937, 11.66], [7.987, 1.631, 8.326], [7.657, 6.452, 5.56], [0.04, 3.918, 8.967], [5.44, 9.821, 7.457], [5.764, 9.775, 5.85], [8.961, 4.293, 8.606], [1.975, 7.382, 12.397], [4.641, 7.572, 14.377], [0.973, 1.564, 8.695], [3.611, 1.467, 5.931], [2.461, 5.691, 5.418], [4.902, 4.768, 10.958], [8.666, 0.412, 7.529], [7.511, 10.191, 13.891], [1.766, 6.825, 7.665], [1.164, 0.023, 9.005], [6.324, 6.992, 7.604], [8.063, 4.308, 9.993], [5.123, 1.781, 11.101], [6.371, 1.542, 8.398], [6.106, 6.777, 5.998], [8.026, 8.742, 14.434], [8.414, 3.063, 7.676], [5.112, 5.533, 5.595], [1.296, 9.849, 10.361], [1.471, 6.856, 6.056], [5.486, 5.625, 9.73], [9.967, 8.032, 12.803], [4.819, 0.511, 5.254], [1.338, 4.861, 12.187], [8.879, 8.308, 6.935], [6.731, 2.212, 11.184], [3.632, 4.993, 7.642], [3.628, 3.132, 5.609], [0.706, 7.458, 15.04], [0.515, 2.124, 11.214], [8.566, 7.504, 13.439], [3.334, 6.576, 14.525], [1.202, 9.896, 6.001], [1.726, 8.403, 5.521], [7.595, 3.588, 11.379], [1.096, 9.805, 7.605], [4.09, 7.516, 8.685], [7.354, 10.024, 5.522], [8.704, 3.715, 12.531], [4.691, 0.655, 9.941], [0.028, 2.417, 9.753], [10.402, 6.494, 5.788], [4.194, 9.341, 22.312], [9.451, 9.336, 22.324], [5.341, 0.588, 22.746], [2.993, 9.234, 18.602], [4.392, 5.506, 16.742], [0.414, 2.336, 20.927], [4.638, 4.232, 14.702], [5.666, 5.84, 20.926], [5.337, 4.09, 22.741], [1.667, 7.638, 19.051], [4.19, 5.837, 22.311], [8.197, 2.336, 20.741], [6.065, 0.634, 16.911], [1.532, 0.588, 21.209], [7.598, 4.066, 19.056], [0.656, 7.415, 17.013], [2.155, 4.201, 15.378], [8.362, 5.916, 18.582], [0.417, 9.337, 20.928], [8.192, 5.839, 20.74], [1.876, 0.488, 19.08], [10.022, 2.592, 17.641], [4.251, 7.535, 18.624], [1.526, 7.586, 21.205], [5.974, 4.016, 16.414], [3.542, 2.187, 18.562], [7.113, 7.51, 19.099], [2.9, 0.592, 22.684], [9.263, 1.632, 15.692], [0.094, 7.582, 22.739], [3.186, 5.622, 18.683], [5.336, 7.588, 22.742], [3.466, 0.28, 15.063], [1.638, 4.291, 19.032], [8.155, 0.588, 22.702], [5.727, 7.403, 17.317], [4.191, 2.337, 22.313], [4.358, 0.251, 18.196], [2.94, 5.834, 20.722], [0.482, 0.643, 16.135], [1.528, 4.086, 21.206], [2.945, 9.348, 20.724], [4.338, 4.014, 18.896], [5.672, 9.34, 20.932], [8.328, 2.17, 18.669], [7.084, 4.097, 14.68], [2.897, 4.089, 22.68], [9.448, 2.333, 22.323], [0.412, 5.835, 20.923], [9.426, 7.967, 17.966], [8.151, 7.588, 22.697], [6.782, 4.088, 21.223], [0.094, 4.085, 22.741], [1.988, 5.931, 17.063], [2.944, 2.335, 20.723], [1.987, 2.343, 17.395], [2.898, 7.59, 22.674], [6.925, 0.733, 19.052], [8.279, 9.469, 18.552], [9.872, 3.524, 15.212], [9.446, 5.834, 22.322], [6.538, 9.207, 17.418], [8.15, 4.087, 22.697], [8.2, 9.345, 20.741], [0.882, 4.097, 16.93], [0.098, 0.585, 22.744], [1.924, 9.115, 16.869], [6.786, 0.589, 21.226], [5.889, 6.582, 14.205], [5.671, 2.338, 20.933], [6.781, 7.589, 21.224], [9.98, 5.534, 17.46], [8.643, 0.836, 14.034], [1.877, 10.196, 15.371], [5.889, 4.959, 13.672], [4.764, 8.281, 15.818], [0.933, 0.342, 11.918], [7.388, 2.504, 16.791], [6.959, 5.754, 17.122], [0.638, 1.134, 17.94], [0.313, 3.497, 12.335], [6.185, 0.23, 14.816], [6.327, 8.519, 11.832], [4.451, 3.242, 10.663], [8.77, 4.444, 14.169], [9.695, 0.481, 18.93], [4.618, 0.055, 13.805], [8.248, 0.31, 16.889], [4.588, 1.188, 12.481], [4.904, 2.374, 16.961]]}, "structure_after_r2SCAN": {"cell_angstrom": [10.5, 10.5, 28.0], "elements": "O O O Si O Si O Si O O O Si Si O Si O Si O O Si O O O Si Si O O O Si Si O Si O Si O Si O Si O Si O O Si O Si O O O O Si O O O O O O O O O O Si O Si O Si O O O O O Si O Hf Hf O Hf O O O O O O Hf O Hf Hf O Hf O Hf O O O O O Hf Hf Hf O O Hf O Hf O O O O Hf Hf O O O Hf O O O Hf O O Hf O O O Hf O O O O O O Hf O Hf O O O Hf O O Hf O O Hf O O Al Al O Li O O Al Li O Al O Al O Al O O O", "tags": "111010011010001111101001000000111001010101100100101101010011110010001110222112122122121111221112111212121121212122121122212221212111212212121221111111111111111111", "positions_angstrom": [[2.509, 5.821, 9.935], [1.392, 9.644, 13.386], [6.15, 8.173, 10.097], [3.048, 6.274, 8.486], [5.032, 8.743, 13.136], [3.704, 4.766, 6.021], [3.866, 1.414, 7.532], [1.049, 8.074, 13.094], [9.047, 6.189, 14.132], [5.513, 8.206, 5.406], [6.405, 4.64, 11.952], [8.765, 9.824, 6.339], [5.03, 0.634, 8.348], [2.208, 0.648, 5.582], [3.679, 5.22, 15.089], [7.154, 9.971, 12.086], [5.609, 7.116, 9.044], [7.421, 7.145, 12.348], [9.002, 1.741, 9.652], [8.962, 6.721, 6.53], [4.045, 5.634, 11.904], [8.94, 5.704, 7.81], [10.147, 10.12, 5.495], [2.408, 5.961, 11.573], [7.987, 1.631, 8.326], [7.657, 6.452, 5.56], [0.04, 3.918, 8.967], [5.44, 9.821, 7.457], [5.764, 9.775, 5.85], [8.961, 4.293, 8.606], [2.173, 7.502, 12.083], [4.796, 7.747, 14.443], [0.977, 1.58, 8.633], [3.611, 1.467, 5.931], [2.461, 5.691, 5.418], [5.017, 4.784, 10.961], [8.666, 0.412, 7.529], [7.774, 10.218, 13.536], [1.766, 6.825, 7.665], [1.283, 0.065, 8.965], [6.324, 6.992, 7.604], [8.048, 4.367, 9.948], [5.23, 1.826, 11.033], [6.371, 1.542, 8.398], [6.106, 6.777, 5.998], [8.371, 8.827, 14.143], [8.414, 3.063, 7.676], [5.112, 5.533, 5.595], [1.584, 9.911, 10.302], [1.471, 6.856, 6.056], [5.532, 5.604, 9.684], [10.073, 7.908, 12.412], [4.819, 0.511, 5.254], [1.384, 5.042, 12.289], [8.879, 8.308, 6.935], [6.83, 2.253, 11.156], [3.632, 4.993, 7.642], [3.628, 3.132, 5.609], [0.952, 7.47, 14.638], [0.633, 2.146, 11.152], [8.748, 7.489, 13.25], [3.606, 6.663, 14.296], [1.202, 9.896, 6.001], [1.726, 8.403, 5.521], [7.677, 3.634, 11.337], [1.096, 9.805, 7.605], [4.09, 7.516, 8.685], [7.354, 10.024, 5.522], [8.894, 3.768, 12.363], [4.728, 0.67, 9.94], [0.054, 2.416, 9.717], [10.402, 6.494, 5.788], [4.778, 9.152, 21.834], [10.035, 9.147, 21.846], [5.925, 0.398, 22.268], [3.554, 9.048, 18.007], [4.794, 5.54, 16.423], [0.998, 2.146, 20.449], [5.026, 4.419, 14.408], [6.25, 5.65, 20.449], [5.921, 3.901, 22.263], [2.246, 7.373, 18.528], [4.774, 5.648, 21.833], [8.781, 2.147, 20.263], [6.518, 0.501, 16.591], [2.116, 0.398, 20.731], [8.097, 3.889, 18.659], [1.08, 7.261, 16.589], [2.609, 4.017, 14.916], [8.842, 5.743, 18.136], [1.001, 9.148, 20.451], [8.776, 5.65, 20.262], [2.383, 0.318, 18.596], [10.467, 2.467, 17.236], [4.823, 7.383, 18.32], [2.11, 7.397, 20.727], [6.18, 3.874, 16.183], [3.948, 2.035, 18.056], [7.633, 7.379, 18.638], [3.484, 0.403, 22.206], [9.575, 1.601, 15.268], [0.678, 7.393, 22.261], [3.68, 5.535, 18.203], [5.92, 7.399, 22.264], [3.612, 0.135, 14.774], [2.264, 4.073, 18.538], [8.739, 0.399, 22.224], [6.232, 7.258, 16.894], [4.775, 2.148, 21.836], [4.866, 0.128, 17.874], [3.524, 5.645, 20.244], [0.749, 0.589, 15.679], [2.112, 3.896, 20.728], [3.529, 9.159, 20.246], [4.947, 3.843, 18.193], [6.256, 9.151, 20.454], [8.799, 2.012, 18.219], [7.445, 4.188, 14.527], [3.481, 3.9, 22.202], [10.032, 2.144, 21.846], [0.996, 5.646, 20.446], [9.884, 7.779, 17.507], [8.735, 7.399, 22.219], [7.366, 3.899, 20.745], [0.678, 3.895, 22.263], [2.484, 5.76, 16.478], [3.528, 2.146, 20.245], [2.389, 2.134, 16.894], [3.482, 7.4, 22.196], [7.432, 0.522, 18.627], [8.773, 9.306, 18.084], [10.283, 3.494, 14.843], [10.03, 5.645, 21.845], [7.085, 9.036, 16.862], [8.734, 3.898, 22.219], [8.784, 9.156, 20.263], [1.331, 3.89, 16.436], [0.682, 0.396, 22.266], [2.125, 9.054, 16.507], [7.37, 0.4, 20.748], [6.175, 6.856, 14.615], [6.255, 2.149, 20.455], [7.365, 7.4, 20.746], [10.516, 5.369, 17.084], [8.864, 0.898, 13.611], [2.028, 10.078, 14.972], [6.386, 5.318, 13.656], [4.723, 8.421, 15.921], [1.249, 0.435, 11.81], [7.721, 2.396, 16.446], [7.372, 5.553, 16.824], [1.076, 0.941, 17.484], [0.634, 3.495, 12.298], [6.471, 0.186, 14.505], [6.392, 8.447, 11.762], [4.556, 3.274, 10.629], [9.102, 4.482, 13.969], [10.187, 0.286, 18.469], [4.848, 0.077, 13.635], [8.692, 0.257, 16.488], [4.726, 1.249, 12.416], [5.218, 2.107, 16.385]]}, "run_times": ["melt and quench of 2 cells with the learned potential PET-MAD, 64 runs (162 atoms): 2,732 to 5,122 s each on 4 vCPUs (AMD EPYC, Intel Xeon).", "r²SCAN relaxation, 128 runs (162 atoms): 128 to 1,038 s each on 16 vCPUs (AMD EPYC, Intel Xeon).", "HSE06 single point, 4 runs (162 atoms): 562 to 957 s each on 16 vCPUs (AMD EPYC, Intel Xeon)."]}